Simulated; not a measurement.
{"property": "capture of carriers at a defect's level", "host": "β-Ga₂O₃", "formula": "Ga2O3", "space_group": "C2/m", "defect": "Zr on a site of Ga next to an interstitial O", "symbol": "Zr_Ga–O_i", "level": "(+2/+1)", "lies_on": "site 2 of Ga's 2 kinds (6 O at a mean 2.00 Å in the crystal)", "method": "Every value is calculated by DFT, and not measured, in our plane-wave PAW DFT code. Each is under its method's name: the screened hybrid HSE06; DD-r²SCAN, which is r²SCAN with a share of 1/ε∞ = 0.265 of unscreened exact exchange; the middle-range hybrid HISS; or plain r²SCAN, whose gap is too narrow. The cell has 170 sites, on r²SCAN's lattice, with one mean-value k-point and smooth cutoffs centred on 510 eV (HSE06 and HISS) and 540 eV (DD-r²SCAN and r²SCAN). Each charge's start came from a search of many sites, shapes and spins in r²SCAN and HSE06, on an earlier build. HSE06 relaxed those starts. To find two states that a downhill path joins, one charge's structure is then given the other charge and relaxed. Each method relaxed both states at those spins, and followed each along the line through the minima, with closed shells kept unpolarised. Lower electronic states were searched for at both minima's structures, and not at the other points. The points take a looser SCF tolerance than the default, which moved a test's energy by under 0.2 meV. Where the carrier leaves its orbital on the defect, the difference of the two curves is extended as a straight line. Levels have Kumagai and Oba's correction (Phys. Rev. B 89, 195205), and count from that method's own band edges. The ions beyond the cell are added, as a second vibration that a point charge displaces, to the relaxation energies, Huang–Rhys factors, light, barriers and cross-sections. Cross-sections follow Alkauskas, Yan and Van de Walle (Phys. Rev. B 90, 075202), on each method's anharmonic curves. All take HSE06's electron–phonon coupling with the bands within 26 meV of the edge, uncorrected for the cell's charge, and a point charge's Sommerfeld factor at HSE06's harmonic mean mass. That analysis is by our own code. There is no spin–orbit coupling, dispersion term, vibrational entropy or narrowing of the gap by vibrations.", "lab_check": {"result": "This kind missed most of the marks that were set before it was compared with measurements. Only its levels passed. The figures are HSE06's, mostly for Si, Ge and GaN, and no gate oxide or silicon nitride was checked.", "levels": "Passed in HSE06 and DD-r²SCAN, and missed in the other two. 55 of 57 were found, and missed by 0.13 eV on average (10% of the gap), and by up to 0.67. DD-r²SCAN's missed by 0.13, HISS's by 0.18 and r²SCAN's by 0.28. Differences within a host missed by 0.14 eV, which is 90% of their mean size, though those over 0.2 eV had the right sign in 93% of pairs. The only three in oxides (Ga₂O₃ and ZnO) were all about 0.4 eV too shallow (34 to 71% of their depth). HSE06's gaps of GaN and AlN are 8% too narrow, and the other hybrids' 5 to 16% too wide. Oxides' gaps may be further off.", "relaxation_energies": "Missed. 20 were too large by 0.17 eV on average (53% of the measured mean), as an offset and not a factor, and the other hybrids' were larger still. In GaN about 0.07 eV of that comes from how the measured ones are defined. Changes within a host were good to 28%, and those over 0.1 eV had the right sign in 96% of pairs. Ten phonon energies were 37% too low, largely as they leave out the ions beyond the cell.", "light": "Missed. All 16 energies were too low, by 0.45 eV on average (17%; DD-r²SCAN's missed by 12% and HISS's by 11%) and by up to 1.3 in ZnO, though changes over 0.2 eV within a host all had the right sign. Ten widths in GaN were within 11% on average, but their order was unreliable.", "cross_sections": "Missed badly. 30 of 44 got a value. The 16 that release under three times their relaxation energy were off by a median factor of 10, and by up to 10⁵. The other 14 were off by a median factor of about 6,000, and by up to 10¹⁰ or more, nearly all too low, as were all 7 at attractive centres.", "barriers": "Missed. The cross-sections' own had a value for only 11, which missed by 0.02 eV on average, or as much as their size. Of the 16 classical barriers on the curves, 8 were under 0.1 eV, and the rest were 0.12 to 2.3 eV. So a high barrier or a small cross-section here doesn't show that the real capture is slow."}, "known_error": "A random sample, of 69 levels of 25 defects, was repeated in HSE06 in a cell about twice as large, at one k-point. In gaps over 2 eV the levels moved by 0.3% of the gap on average, the relaxation energies by 1.5% of their mean and the barriers by 5% of theirs. In narrower gaps those were 1.3%, 7% and 27%, the last mostly in a few cases. Cross-sections typically moved under twofold, but at worst by over 10⁵ (in Ge). By the later, fuller set of those repeats, about one in nine distances between the minima, and one in seven Huang–Rhys factors, moved by 10% or more. Searching 26 crossings in all coordinates changed their barriers by about 20% of their mean, and lowered 5 by over 0.1 eV. In a small cell, VASP's HSE06 repeated 172 sums of the two relaxation energies to 0.3% of their mean in the wider gaps, and to 0.5% in the narrower. In one more it ended in another electronic state, and was 55% higher. A barrier that rests on an extended curve is rough. Searching 61 defects again, with three times the random moves, found a lower state at 7 of their 183 stable charges (4%).", "definitions": "Q is the mass-weighted distance along the straight line from the higher charge's minimum (x = 0) to the lower's (x = 1). A charge's relaxation energy is its energy at the other's structure above its own minimum. Its phonon energy is from the cell's curvature along Q about that minimum, and its Huang–Rhys factor counts the phonons in its relaxation. A barrier on the curves is the least classical energy at which the two states meet, with the carrier at its band's edge. Tunnelling or a crossing off the line can make a real activation energy far lower, and a repulsive centre's field adds to it. Marcus's is (released − λ)²/4λ, for the mean relaxation energy λ, where the two are within twofold. A capture is inverted if it releases more than the final charge's relaxation energy. Light's energies are vertical ones, between the level and that band's edge. They're given where they lie in the gap and both charges keep the carrier on the defect, and don't show that it glows. A width is at half height, for a Gaussian. It takes one vibration along the line for all those in the cell, and so is narrower than they would give wherever soft and stiff ones both take part. A cross-section is for direct capture by many phonons alone, into one final structure, and is the coefficient over √(3kT/m), with the density-of-states mass. It leaves out capture through excited or hydrogen-like states, other vibrations, Auger capture and light, so a real one can be far larger. The carrier is taken to be in its band, though many oxides trap holes by themselves. A host's atom between the sites, with an empty site beside it, has sometimes just swung aside by about 1 Å, with its bonds whole. A small v is a vacancy.", "notes_with_values_in_HSE06_unless_they_name_another_method": ["In this host HSE06 traps a hole with no defect, about 0.24 eV from its band's edge. So a defect binds one only by as much as its level is deeper than that.", "Some of these results are doubtful; see the notes after them."], "band_gap_eV": {"HSE06": 4.21, "DD-r²SCAN": 5.54, "HISS": 5.39, "r²SCAN": 3.02}, "level_above_valence_band_eV": {"HSE06": 0.12, "DD-r²SCAN": 0.75, "HISS": 0.53}, "distance_between_the_minima_u½Å": {"HSE06": 2.48, "DD-r²SCAN": 2.66, "HISS": 2.84}, "longest_move_of_an_atom_Å": {"HSE06": 0.25, "DD-r²SCAN": 0.24, "HISS": 0.22}, "part_of_each_relaxation_energy_from_ions_beyond_the_cell_eV": 0.3, "states": [{"charge": 2, "net_spin_μB": 1, "structure_in_HSE06": "One Zr lies on a 6-fold site of Ga, with 7 O at 2.03 to 2.19 Å. One O lies 0.97 Å from a 3-fold site of O, with 1 O at 1.47 Å, 1 Zr at 2.10 Å and 1 Ga at 2.11 Å. Those two atoms are 2.10 Å apart.", "relaxation_is_a_rough_one_from_an_extended_curve_in": "HSE06, DD-r²SCAN and HISS", "relaxation_energy_eV": {"HSE06": 0.9, "DD-r²SCAN": 1.18, "HISS": 1.3}, "phonon_energy_meV": {"HSE06": 35, "DD-r²SCAN": 34, "HISS": 33}, "Huang_Rhys_factor": {"HSE06": 21.0, "DD-r²SCAN": 30.0, "HISS": 34.0}}, {"charge": 1, "net_spin_μB": 0, "structure_in_HSE06": "One Zr lies on a 6-fold site of Ga, with 7 O at 2.03 to 2.20 Å. One O lies 0.92 Å from a 3-fold site of O, with 1 O at 1.47 Å, 1 Ga at 2.04 Å and 1 Zr at 2.12 Å. Those two atoms are 2.12 Å apart.", "relaxation_energy_eV": {"HSE06": 1.46, "DD-r²SCAN": 1.5, "HISS": 1.57}, "phonon_energy_meV": {"HSE06": 38, "DD-r²SCAN": 38, "HISS": 38}, "Huang_Rhys_factor": {"HSE06": 35.0, "DD-r²SCAN": 35.0, "HISS": 37.0}}], "electron_capture": {"reaction": "Zr_Ga–O_i(+2) + e⁻ → Zr_Ga–O_i(+1)", "centre": "attractive", "energy_released_eV": {"HSE06": 4.09, "DD-r²SCAN": 4.79, "HISS": 4.86}, "Marcus's_barrier_eV": {"HSE06": 1.8, "DD-r²SCAN": 2.23, "HISS": 2.05}, "emitted_light_eV": {"HSE06": 2.63, "DD-r²SCAN": 3.29, "HISS": 3.29}, "its_width_at_0_K_eV": {"HSE06": 0.68, "DD-r²SCAN": 0.64, "HISS": 0.63}, "doubts_on_the_cross_section": "The coupling along the line is very weak, as it is where symmetry forbids it, so other vibrations, or a band just past the edge, may carry the capture. An attractive centre often captures much faster through its hydrogen-like states.", "direct_multiphonon_cross_section_at_300_K_cm²": {"HSE06": "under 1e-24", "DD-r²SCAN": "under 1e-24", "HISS": "under 1e-24"}, "in_HSE06": {"coupling_eV_per_u½Å": 0.0024, "coupling_taken_at": "Zr_Ga–O_i(+2)", "Sommerfeld_factor_at_300_K": 15.0}}, "hole_capture": {"reaction": "Zr_Ga–O_i(+1) + h⁺ → Zr_Ga–O_i(+2)", "centre": "repulsive", "energy_released_eV": {"HSE06": 0.12, "DD-r²SCAN": 0.75, "HISS": 0.53}, "barrier_rests_on_an_extended_curve_in": "DD-r²SCAN", "barrier_on_the_curves_eV": {"DD-r²SCAN": 0.05}, "Marcus's_barrier_eV": {"HSE06": 0.24, "DD-r²SCAN": 0.06, "HISS": 0.14}, "absorbed_light_that_frees_the_carrier_eV": {"HSE06": 1.58, "DD-r²SCAN": 2.25, "HISS": 2.1}, "doubts_on_the_cross_section": "A point charge overstates the repulsion of so heavy or weakly screened a carrier.", "direct_multiphonon_cross_section_at_300_K_cm²": {"HSE06": 5.5e-23, "DD-r²SCAN": 6.2e-20, "HISS": 2.6e-21}, "its_range_among_the_hybrids_in_decades": 3.1, "in_HSE06": {"coupling_eV_per_u½Å": 0.028, "coupling_taken_at": "Zr_Ga–O_i(+2)", "Sommerfeld_factor_at_300_K": 1.4e-05, "coefficient_at_300_K_cm³_per_s": 3.3e-16, "cross_section_cm²": {"150 K": "under 1e-24", "450 K": 2.4e-21}, "its_activation_energy_near_300_K_eV": 0.27}}, "agreement_between_methods": {"the_level_lies": {"in the gap's lower half": "HSE06, DD-r²SCAN and HISS"}, "the_lower_barrier_on_the_curves_is": {"the hole's": "HSE06, DD-r²SCAN and HISS"}, "the_electron's_capture_is": {"inverted": "HSE06, DD-r²SCAN and HISS"}, "the_hole's_capture_is": {"not inverted": "HSE06, DD-r²SCAN and HISS"}, "range_of_λ_among_the_hybrids_as_percent_of_its_mean": 19}, "atoms_in_HSE06": {"orbital_that_takes_the_carrier": "By Löwdin's projections at x = 0.5 and one k-point, which can make like atoms differ, it has 40% on O9 (mostly p) and 36% on O10 (mostly p), and 46% on the half of the atoms that is furthest from the defect.", "bonds_and_near_distances_that_change_most_Å_from_+2_to_+1": ["O9–O10 2.30 → 2.79", "Ga2–O9 2.058 → 1.935", "O10–Ga5 2.048 → 1.934", "O9–Ga6 1.906 → 1.826", "O9–Ga3 1.912 → 1.833", "Ga4–O10 1.905 → 1.833", "Ga7–O10 1.903 → 1.833"], "columns": "atom | place at x = 0, in Å from the defect's middle | move to x = 1, in Å | moments at x = 0 and 1, in μB | Bader charges likewise", "nearest_atoms": ["O1 | 0.53 0.51 -0.76 | -0.05 0.05 -0.01 | 0.00 0.00 | -0.67 -0.67", "Zr1 | -0.53 -0.51 0.76 | -0.01 0.01 0.00 | 0.00 0.00 | 2.73 2.73", "O2 | -0.64 1.31 -0.38 | -0.06 0.01 0.04 | 0.00 0.00 | -0.79 -0.79", "O3 | -0.21 -2.15 -0.39 | 0.00 0.01 0.00 | 0.00 0.00 | -1.34 -1.34", "O4 | -2.55 -0.50 0.47 | -0.01 0.00 0.01 | 0.00 0.00 | -1.35 -1.35", "Ga1 | -0.72 1.04 -2.37 | 0.02 -0.01 -0.01 | 0.00 0.00 | 2.02 2.02", "O6 | -0.69 -2.03 2.25 | 0.00 0.01 0.00 | 0.00 0.00 | -1.36 -1.37", "O7 | -0.69 1.07 2.27 | 0.00 0.00 0.02 | 0.00 0.00 | -1.37 -1.37", "O8 | 2.48 -0.54 -1.60 | -0.08 0.02 0.01 | 0.01 0.00 | -1.31 -1.32", "Ga2 | 2.54 -2.02 -2.78 | 0.09 0.00 0.03 | 0.00 0.00 | 2.06 2.06", "O9 | 4.59 -2.01 -2.66 | -0.06 -0.01 0.24 | 0.47 0.00 | -1.03 -1.34", "Ga3 | 5.53 -0.43 -2.13 | -0.04 -0.05 0.02 | 0.01 0.00 | 1.98 1.98", "Ga4 | 4.06 -0.43 -5.42 | 0.05 -0.04 -0.02 | 0.01 0.00 | 1.98 1.98", "Ga5 | 7.07 -1.98 -4.78 | -0.08 0.00 -0.03 | 0.00 0.00 | 2.05 2.05", "Ga6 | 5.55 -3.57 -2.12 | -0.04 0.04 0.02 | 0.01 0.00 | 1.98 1.98", "O10 | 5.03 -1.99 -4.91 | 0.07 0.01 -0.24 | 0.43 0.00 | -1.06 -1.34", "Ga7 | 4.05 -3.54 -5.42 | 0.04 0.04 -0.01 | 0.00 0.00 | 1.98 1.98"]}, "curves_in_HSE06": {"columns": "x | Q in u½Å | the cell's energy in eV above its own minimum, of Zr_Ga–O_i(+2) | of Zr_Ga–O_i(+1). Brackets mark a point that the curve leaves out, as one charge's electrons are changing their state there or before it, and a dash one that wasn't obtained.", "points": ["-1.34 | -3.32 | 2.649 | (7.462)", "-1.05 | -2.61 | 1.452 | 5.823", "-0.74 | -1.85 | 0.643 | 4.014", "-0.42 | -1.04 | 0.180 | 2.496", "0.00 | 0.00 | 0.000 | 1.163", "0.25 | 0.62 | 0.052 | 0.633", "0.50 | 1.24 | 0.190 | 0.273", "0.75 | 1.86 | 0.367 | 0.067", "1.00 | 2.48 | (0.450) | 0.000", "1.36 | 3.37 | (0.574) | 0.131", "1.78 | 4.41 | (1.005) | 0.587", "2.21 | 5.49 | – | 1.387", "2.69 | 6.66 | – | 2.586"]}, "host_crystal": {"primitive_cell_Å": ["0.0000 3.0398 0.0000", "-1.3888 0.0000 5.6410", "6.1283 -1.5199 0.0022"], "supercell_matrix": [[-2, -2, -1], [-4, 1, 0], [1, -1, -2]], "nearest_image_Å": 12.6, "means_over_directions_in_r²SCAN": {"optical_permittivity": 3.78, "static_permittivity": 11.0, "mean_longitudinal_optical_phonon_meV": 80}, "masses_of_one_band_and_valley_in_HSE06": {"electron": {"density_of_states": 0.27, "harmonic_mean": 0.27}, "hole": {"density_of_states": 3.7, "harmonic_mean": 3.6}}}, "notes_on_the_results": {"notes_with_values_in_HSE06_unless_they_name_another_method": ["This Zr_Ga–O_i(+2) lies 0.76 eV above the lowest that was found at that charge, and so is metastable. The level between the two charges' lowest states is at 0.88 eV from the valence band's edge.", "In the search for starts this pair at +2 lay above its separated parts at every Fermi level, so there it isn't bound, and would last only while they can't move.", "In r²SCAN a carrier spread over the cell on relaxing, so there are no values."]}, "run_times": ["HSE06 relaxation and search for lower electronic states in our DFT code, 4 runs (171 atoms): 25 to 50 s each on one H100.", "HSE06 in our DFT code: both charges' relaxations, the points of both curves, and the searches for lower electronic states (171 atoms): 193 s on one H100.", "HSE06 relaxation of the perfect supercell, and band edges in the primitive cell, in our DFT code (170 atoms): 19 s on one H200.", "HSE06 electron–phonon couplings with the band edges in our DFT code (171 atoms): 116 s on one H100.", "DD-r²SCAN in our DFT code: both charges' relaxations, the points of both curves, and the searches for lower electronic states (171 atoms): 296 s on one H100.", "DD-r²SCAN relaxation of the perfect supercell, and band edges in the primitive cell, in our DFT code (170 atoms): 17 s on one H200.", "HISS in our DFT code: both charges' relaxations, the points of both curves, and the searches for lower electronic states (171 atoms): 343 s on one H100.", "HISS relaxation of the perfect supercell, and band edges in the primitive cell, in our DFT code (170 atoms): 51 s on one H200.", "r²SCAN in our DFT code: both charges' relaxations, the points of both curves, and the searches for lower electronic states (171 atoms): 1,045 s on 32 vCPUs (AMD EPYC 9755).", "r²SCAN relaxation of the perfect supercell, and band edges in the primitive cell, in our DFT code (170 atoms): 20 s on 32 vCPUs (AMD EPYC)."]}